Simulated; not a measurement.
{"material": "amorphous La₀.₇Ti₀.₃O₁.₄₁N₀.₁₆ on GaN", "family": "amorphous insulators on GaN and silicon carbide", "design": {"channel": "GaN", "host": "La", "guest": "Ti", "share": 0.3, "nitrogen": 0.1}, "what": "one periodic stack of amorphous La₀.₇Ti₀.₃O₁.₄₁N₀.₁₆ and GaN(0001), with two interfaces", "formula": "Ga120La27Ti12H18N127O63", "method": "Quenched from the melt with the learned potential PET-MAD, and partly relaxed in r²SCAN with the channel's inner planes held. The barriers use this stack's line-up, HSE06 edges for the channel, and dielectric-dependent PBE0 edges for the vibrating glass. The channel is two mirrored halves, whose backs are capped with hydrogen and face each other across a gap.", "check_against_measurements": {"summary": "Barriers for holes were compared with 18 photoemission values from three groups, mostly of simple oxides on GaN. A change of insulator within one group's values was 0.63 eV off, against 1.03 eV for predicting no change, but among the metal oxides alone it was hardly better than predicting no change. Barriers for electrons failed the same check (1.6 eV off, no better than no change), and oxynitrides, the interface's own dipole and the other properties are unchecked.", "properties": {"barrier for holes": {"bar": "missed, with an error in a change of 0.63 eV, where 0.5 was allowed and predicting no change gives 1.03", "least_change_taken_as_resolved": "0.65 eV"}}, "failed": {"barrier for electrons": "an error in a change of 1.63 eV, against a bar of 0.50 and 1.60 for predicting no change"}}, "known_limit": "Against 12 measured cases on GaN and SiC, ten of this method's conduction edges were within about 0.8 eV, as often high as low. MgO's was about 3 eV too low, and that of an oxide of Al and Ti 1.5 eV too high. So a change in the barrier for electrons between insulators was no better than predicting none.", "caveats": ["By our own rule, a cell is partly crystallised if its cations' strongest Bragg peak is over half a perfect crystal's. Glassy ones have 0.15 to 0.4 of it, and some lie between.", "The hybrid's gaps of these glasses can miss those of real films by about 2 eV either way. Silica's is 9.9 eV against a measured 8.9 (Afanas'ev and Stesmans, 2000), and MgO's barriers on GaN are 2.3 eV for holes and 0.1 for electrons, against a measured 1.2 and 2.8 (Supardan and colleagues, 2019)."], "against_photoemission": "This very pair wasn't compared. In the check's La₂O₃ on GaN, the barrier for holes is 0.97 eV below one group's measured value. Nitrogen moves the valence edge, and this design may miss by another amount.", "quench_ps": 13.8, "partly_crystallised": false, "strongest_bragg_peak_of_the_cations": 0.288, "barriers_ev": {"electrons": 1.551, "holes": 0.126}, "r2scan_gap_at_one_k_point_ev": 1.834, "largest_force_left_ev_angstrom": 0.513, "structure_from_learned_potential": {"lattice_angstrom": [[9.567, 5.524, 0.0], [-9.567, 5.524, 0.0], [0.0, 0.0, 46.948]], "sites_fractional": [["Ga", 0.995, 0.4961, 0.5966], ["Ga", 0.1711, 0.8372, 0.5969], ["Ga", 0.9932, 0.9909, 0.5999], ["Ga", 0.1709, 0.3335, 0.5882], ["Ga", 0.3284, 0.6638, 0.5977], ["Ga", 0.3342, 0.168, 0.6005], ["Ga", 0.5058, 0.5052, 0.5981], ["Ga", 0.6663, 0.8373, 0.5963], ["Ga", 0.5011, 0.0007, 0.5984], ["Ga", 0.6616, 0.3298, 0.5948], ["Ga", 0.8371, 0.6638, 0.5973], ["Ga", 0.8388, 0.1638, 0.5954], ["N", 0.1619, 0.6635, 0.5839], ["N", 0.3384, 0.0067, 0.5842], ["N", 0.163, 0.1606, 0.5858], ["N", 0.3376, 0.5015, 0.583], ["N", 0.4942, 0.8312, 0.5838], ["N", 0.4952, 0.3337, 0.584], ["N", 0.672, 0.6708, 0.5844], ["N", 0.8362, 0.9973, 0.5826], ["N", 0.6704, 0.1657, 0.5838], ["N", 0.8305, 0.496, 0.5828], ["N", 0.002, 0.8326, 0.5839], ["N", 0.0029, 0.334, 0.5829], ["Ga", 0.1662, 0.6666, 0.5423], ["Ga", 0.3346, 0.0012, 0.5426], ["Ga", 0.1661, 0.1622, 0.5421], ["Ga", 0.3366, 0.5029, 0.5411], ["Ga", 0.4992, 0.8336, 0.5423], ["Ga", 0.4984, 0.3332, 0.5424], ["Ga", 0.668, 0.6675, 0.5425], ["Ga", 0.8341, 0.9989, 0.5417], ["Ga", 0.6664, 0.1658, 0.542], ["Ga", 0.833, 0.5001, 0.5416], ["Ga", 0.0002, 0.8331, 0.5425], ["Ga", 0.9984, 0.3336, 0.5407], ["N", 0.0, 0.5, 0.5287], ["N", 0.1667, 0.8333, 0.5287], ["N", 0.0, 0.0, 0.5287], ["N", 0.1667, 0.3333, 0.5287], ["N", 0.3333, 0.6667, 0.5287], ["N", 0.3333, 0.1667, 0.5287], ["N", 0.5, 0.5, 0.5287], ["N", 0.6667, 0.8333, 0.5287], ["N", 0.5, 0.0, 0.5287], ["N", 0.6667, 0.3333, 0.5287], ["N", 0.8333, 0.6667, 0.5287], ["N", 0.8333, 0.1667, 0.5287], ["Ga", 0.0, 0.5, 0.487], ["Ga", 0.1667, 0.8333, 0.487], ["Ga", 0.0, 0.0, 0.487], ["Ga", 0.1667, 0.3333, 0.487], ["Ga", 0.3333, 0.6667, 0.487], ["Ga", 0.3333, 0.1667, 0.487], ["Ga", 0.5, 0.5, 0.487], ["Ga", 0.6667, 0.8333, 0.487], ["Ga", 0.5, 0.0, 0.487], ["Ga", 0.6667, 0.3333, 0.487], ["Ga", 0.8333, 0.6667, 0.487], ["Ga", 0.8333, 0.1667, 0.487], ["N", 0.1667, 0.6667, 0.4734], ["N", 0.3333, 1.0, 0.4734], ["N", 0.1667, 0.1667, 0.4734], ["N", 0.3333, 0.5, 0.4734], ["N", 0.5, 0.8333, 0.4734], ["N", 0.5, 0.3333, 0.4734], ["N", 0.6667, 0.6667, 0.4734], ["N", 0.8333, 1.0, 0.4734], ["N", 0.6667, 0.1667, 0.4734], ["N", 0.8333, 0.5, 0.4734], ["N", 0.0, 0.8333, 0.4734], ["N", 1.0, 0.3333, 0.4734], ["Ga", 0.1667, 0.6667, 0.4317], ["Ga", 0.3333, 1.0, 0.4317], ["Ga", 0.1667, 0.1667, 0.4317], ["Ga", 0.3333, 0.5, 0.4317], ["Ga", 0.5, 0.8333, 0.4317], ["Ga", 0.5, 0.3333, 0.4317], ["Ga", 0.6667, 0.6667, 0.4317], ["Ga", 0.8333, 1.0, 0.4317], ["Ga", 0.6667, 0.1667, 0.4317], ["Ga", 0.8333, 0.5, 0.4317], ["Ga", 0.0, 0.8333, 0.4317], ["Ga", 1.0, 0.3333, 0.4317], ["N", 0.0, 0.5, 0.418], ["N", 0.1667, 0.8333, 0.418], ["N", 0.0, 0.0, 0.418], ["N", 0.1667, 0.3333, 0.418], ["N", 0.3333, 0.6667, 0.418], ["N", 0.3333, 0.1667, 0.418], ["N", 0.5, 0.5, 0.418], ["N", 0.6667, 0.8333, 0.418], ["N", 0.5, 0.0, 0.418], ["N", 0.6667, 0.3333, 0.418], ["N", 0.8333, 0.6667, 0.418], ["N", 0.8333, 0.1667, 0.418], ["Ga", 0.0, 0.5, 0.3763], ["Ga", 0.1667, 0.8333, 0.3763], ["Ga", 0.0, 0.0, 0.3763], ["Ga", 0.1667, 0.3333, 0.3763], ["Ga", 0.3333, 0.6667, 0.3763], ["Ga", 0.3333, 0.1667, 0.3763], ["Ga", 0.5, 0.5, 0.3763], ["Ga", 0.6667, 0.8333, 0.3763], ["Ga", 0.5, 0.0, 0.3763], ["Ga", 0.6667, 0.3333, 0.3763], ["Ga", 0.8333, 0.6667, 0.3763], ["Ga", 0.8333, 0.1667, 0.3763], ["N", 0.1667, 0.6667, 0.3627], ["N", 0.3333, 1.0, 0.3627], ["N", 0.1667, 0.1667, 0.3627], ["N", 0.3333, 0.5, 0.3627], ["N", 0.5, 0.8333, 0.3627], ["N", 0.5, 0.3333, 0.3627], ["N", 0.6667, 0.6667, 0.3627], ["N", 0.8333, 1.0, 0.3627], ["N", 0.6667, 0.1667, 0.3627], ["N", 0.8333, 0.5, 0.3627], ["N", 0.0, 0.8333, 0.3627], ["N", 1.0, 0.3333, 0.3627], ["H", 0.3333, 1.0, 0.341], ["H", 0.1667, 0.1667, 0.341], ["H", 0.3333, 0.5, 0.341], ["H", 0.5, 0.8333, 0.341], ["H", 0.6667, 0.6667, 0.341], ["H", 0.6667, 0.1667, 0.341], ["H", 0.8333, 0.5, 0.341], ["H", 0.0, 0.8333, 0.341], ["H", 1.0, 0.3333, 0.341], ["Ga", 0.9894, 0.4923, 0.0027], ["Ga", 0.1581, 0.8304, 0.9987], ["Ga", 0.9972, 0.9954, 0.0032], ["Ga", 0.1694, 0.346, 0.9999], ["Ga", 0.3303, 0.671, 0.9982], ["Ga", 0.3256, 0.1683, 0.9976], ["Ga", 0.5002, 0.5022, 0.0007], ["Ga", 0.6649, 0.8322, 0.9979], ["Ga", 0.4966, 0.0004, 0.0096], ["Ga", 0.6655, 0.3269, 0.9996], ["Ga", 0.8295, 0.6669, 0.9991], ["Ga", 0.8374, 0.1614, 0.9995], ["N", 0.1607, 0.664, 0.0124], ["N", 0.327, 0.9999, 0.0123], ["N", 0.1638, 0.1718, 0.0133], ["N", 0.3362, 0.5087, 0.0138], ["N", 0.4965, 0.8324, 0.0141], ["N", 0.4983, 0.3298, 0.0123], ["N", 0.6657, 0.6691, 0.0135], ["N", 0.8289, 0.9953, 0.014], ["N", 0.6697, 0.1642, 0.0141], ["N", 0.824, 0.4977, 0.0138], ["N", 0.9968, 0.8284, 0.0151], ["N", 0.997, 0.3296, 0.0147], ["Ga", 0.1666, 0.6666, 0.0548], ["Ga", 0.3294, 0.0001, 0.0559], ["Ga", 0.1667, 0.1682, 0.0551], ["Ga", 0.3337, 0.5011, 0.0553], ["Ga", 0.4999, 0.8301, 0.0561], ["Ga", 0.4999, 0.3329, 0.0546], ["Ga", 0.6672, 0.6674, 0.055], ["Ga", 0.8321, 0.9991, 0.0554], ["Ga", 0.6701, 0.1692, 0.0564], ["Ga", 0.8318, 0.5005, 0.0555], ["Ga", 0.9992, 0.8318, 0.0559], ["Ga", 0.0002, 0.3324, 0.0558], ["N", 0.0, 0.5, 0.069], ["N", 0.1667, 0.8333, 0.069], ["N", 0.0, 0.0, 0.069], ["N", 0.1667, 0.3333, 0.069], ["N", 0.3333, 0.6667, 0.069], ["N", 0.3333, 0.1667, 0.069], ["N", 0.5, 0.5, 0.069], ["N", 0.6667, 0.8333, 0.069], ["N", 0.5, 0.0, 0.069], ["N", 0.6667, 0.3333, 0.069], ["N", 0.8333, 0.6667, 0.069], ["N", 0.8333, 0.1667, 0.069], ["Ga", 0.0, 0.5, 0.1106], ["Ga", 0.1667, 0.8333, 0.1106], ["Ga", 0.0, 0.0, 0.1106], ["Ga", 0.1667, 0.3333, 0.1106], ["Ga", 0.3333, 0.6667, 0.1106], ["Ga", 0.3333, 0.1667, 0.1106], ["Ga", 0.5, 0.5, 0.1106], ["Ga", 0.6667, 0.8333, 0.1106], ["Ga", 0.5, 0.0, 0.1106], ["Ga", 0.6667, 0.3333, 0.1106], ["Ga", 0.8333, 0.6667, 0.1106], ["Ga", 0.8333, 0.1667, 0.1106], ["N", 0.1667, 0.6667, 0.1243], ["N", 0.3333, 1.0, 0.1243], ["N", 0.1667, 0.1667, 0.1243], ["N", 0.3333, 0.5, 0.1243], ["N", 0.5, 0.8333, 0.1243], ["N", 0.5, 0.3333, 0.1243], ["N", 0.6667, 0.6667, 0.1243], ["N", 0.8333, 1.0, 0.1243], ["N", 0.6667, 0.1667, 0.1243], ["N", 0.8333, 0.5, 0.1243], ["N", 0.0, 0.8333, 0.1243], ["N", 1.0, 0.3333, 0.1243], ["Ga", 0.1667, 0.6667, 0.166], ["Ga", 0.3333, 1.0, 0.166], ["Ga", 0.1667, 0.1667, 0.166], ["Ga", 0.3333, 0.5, 0.166], ["Ga", 0.5, 0.8333, 0.166], ["Ga", 0.5, 0.3333, 0.166], ["Ga", 0.6667, 0.6667, 0.166], ["Ga", 0.8333, 1.0, 0.166], ["Ga", 0.6667, 0.1667, 0.166], ["Ga", 0.8333, 0.5, 0.166], ["Ga", 0.0, 0.8333, 0.166], ["Ga", 1.0, 0.3333, 0.166], ["N", 0.0, 0.5, 0.1796], ["N", 0.1667, 0.8333, 0.1796], ["N", 0.0, 0.0, 0.1796], ["N", 0.1667, 0.3333, 0.1796], ["N", 0.3333, 0.6667, 0.1796], ["N", 0.3333, 0.1667, 0.1796], ["N", 0.5, 0.5, 0.1796], ["N", 0.6667, 0.8333, 0.1796], ["N", 0.5, 0.0, 0.1796], ["N", 0.6667, 0.3333, 0.1796], ["N", 0.8333, 0.6667, 0.1796], ["N", 0.8333, 0.1667, 0.1796], ["Ga", 0.0, 0.5, 0.2213], ["Ga", 0.1667, 0.8333, 0.2213], ["Ga", 0.0, 0.0, 0.2213], ["Ga", 0.1667, 0.3333, 0.2213], ["Ga", 0.3333, 0.6667, 0.2213], ["Ga", 0.3333, 0.1667, 0.2213], ["Ga", 0.5, 0.5, 0.2213], ["Ga", 0.6667, 0.8333, 0.2213], ["Ga", 0.5, 0.0, 0.2213], ["Ga", 0.6667, 0.3333, 0.2213], ["Ga", 0.8333, 0.6667, 0.2213], ["Ga", 0.8333, 0.1667, 0.2213], ["N", 0.1667, 0.6667, 0.2349], ["N", 0.3333, 1.0, 0.2349], ["N", 0.1667, 0.1667, 0.2349], ["N", 0.3333, 0.5, 0.2349], ["N", 0.5, 0.8333, 0.2349], ["N", 0.5, 0.3333, 0.2349], ["N", 0.6667, 0.6667, 0.2349], ["N", 0.8333, 1.0, 0.2349], ["N", 0.6667, 0.1667, 0.2349], ["N", 0.8333, 0.5, 0.2349], ["N", 0.0, 0.8333, 0.2349], ["N", 1.0, 0.3333, 0.2349], ["H", 0.3333, 1.0, 0.2566], ["H", 0.1667, 0.1667, 0.2566], ["H", 0.3333, 0.5, 0.2566], ["H", 0.5, 0.8333, 0.2566], ["H", 0.6667, 0.6667, 0.2566], ["H", 0.6667, 0.1667, 0.2566], ["H", 0.8333, 0.5, 0.2566], ["H", 0.0, 0.8333, 0.2566], ["H", 1.0, 0.3333, 0.2566], ["O", 0.9441, 0.4541, 0.9647], ["Ti", 0.9126, 0.7931, 0.6607], ["O", 0.1924, 0.843, 0.8341], ["O", 0.5284, 0.7784, 0.8987], ["O", 0.783, 0.2482, 0.6726], ["O", 0.9624, 0.3818, 0.7678], ["O", 0.1326, 0.8235, 0.9594], ["La", 0.5128, 0.2083, 0.7442], ["La", 0.9987, 0.8393, 0.8697], ["O", 0.6438, 0.3353, 0.6342], ["La", 0.2099, 0.1902, 0.7502], ["Ti", 0.791, 0.4053, 0.6568], ["La", 0.7887, 0.0525, 0.8699], ["O", 0.6532, 0.1057, 0.9027], ["O", 0.9646, 0.6443, 0.7781], ["N", 0.5244, 0.4175, 0.827], ["O", 0.509, 0.2519, 0.8905], ["O", 0.0483, 0.8027, 0.6852], ["O", 0.5151, 0.095, 0.7052], ["O", 0.7304, 0.4729, 0.6845], ["O", 0.7661, 0.8154, 0.8622], ["La", 0.687, 0.5863, 0.7261], ["O", 0.8766, 0.8054, 0.7437], ["La", 0.9713, 0.4656, 0.8644], ["O", 0.9987, 0.9758, 0.9647], ["O", 0.7736, 0.0104, 0.8101], ["O", 0.0253, 0.1924, 0.7062], ["Ti", 0.2306, 0.0185, 0.8164], ["La", 0.2689, 0.5283, 0.7264], ["O", 0.2613, 0.4149, 0.7705], ["La", 0.1389, 0.6567, 0.6626], ["N", 0.5733, 0.0029, 0.8487], ["Ti", 0.694, 0.0495, 0.6533], ["O", 0.3336, 0.7101, 0.9588], ["N", 0.0948, 0.0458, 0.8304], ["O", 0.2572, 0.7234, 0.7474], ["O", 0.2872, 0.3254, 0.9099], ["La", 0.5315, 0.9311, 0.9373], ["Ti", 0.517, 0.2423, 0.8126], ["La", 0.8507, 0.9693, 0.7179], ["La", 0.3778, 0.5509, 0.9314], ["O", 0.2035, 0.8515, 0.6349], ["O", 0.6575, 0.8768, 0.634], ["O", 0.3733, 0.9368, 0.8946], ["O", 0.4538, 0.7942, 0.803], ["O", 0.9748, 0.9501, 0.639], ["O", 0.2468, 0.0412, 0.7207], ["Ti", 0.7171, 0.532, 0.8224], ["Ti", 0.8479, 0.4556, 0.7762], ["O", 0.3061, 0.4419, 0.6816], ["O", 0.9917, 0.9576, 0.9099], ["La", 0.3678, 0.3134, 0.8661], ["O", 0.6948, 0.6494, 0.7955], ["O", 0.5189, 0.5344, 0.6366], ["O", 0.9242, 0.2526, 0.847], ["La", 0.1035, 0.6161, 0.9337], ["Ti", 0.8318, 0.2991, 0.9422], ["La", 0.0746, 0.3064, 0.6649], ["La", 0.3499, 0.761, 0.8608], ["O", 0.9665, 0.4569, 0.636], ["O", 0.3302, 0.1802, 0.64], ["O", 0.3473, 0.7902, 0.6881], ["O", 0.6365, 0.8437, 0.9601], ["Ti", 0.5942, 0.9813, 0.8103], ["O", 0.3113, 0.1793, 0.959], ["O", 0.0626, 0.4648, 0.6969], ["La", 0.4702, 0.3691, 0.6694], ["O", 0.9993, 0.7209, 0.9096], ["N", 0.9225, 0.366, 0.9095], ["O", 0.3677, 0.1941, 0.7871], ["N", 0.744, 0.4086, 0.7437], ["O", 0.6659, 0.9545, 0.6858], ["La", 0.0971, 0.1766, 0.9382], ["O", 0.5295, 0.0294, 0.6381], ["O", 0.8684, 0.6468, 0.6362], ["N", 0.7292, 0.3799, 0.8083], ["La", 0.5042, 0.7071, 0.6665], ["O", 0.5503, 0.0958, 0.7888], ["Ti", 0.9803, 0.8278, 0.9412], ["O", 0.5555, 0.5341, 0.8975], ["La", 0.4526, 0.5692, 0.802], ["O", 0.3027, 0.6301, 0.6357], ["O", 0.1492, 0.5203, 0.8243], ["O", 0.8531, 0.159, 0.9594], ["La", 0.0139, 0.2662, 0.8031], ["O", 0.4656, 0.3725, 0.7242], ["La", 0.8517, 0.2843, 0.7221], ["Ti", 0.5963, 0.6858, 0.8771], ["O", 0.8375, 0.6841, 0.9597], ["O", 0.7664, 0.7579, 0.684], ["La", 0.3323, 0.0046, 0.672], ["O", 0.4553, 0.6154, 0.8506], ["O", 0.504, 0.5065, 0.9617], ["O", 0.1955, 0.5981, 0.8901], ["O", 0.8665, 0.1481, 0.6338], ["La", 0.4983, 0.8949, 0.7289], ["La", 0.0949, 0.8115, 0.7365], ["La", 0.5136, 0.335, 0.9355], ["O", 0.8609, 0.6102, 0.8487], ["La", 0.9012, 0.8875, 0.7941], ["O", 0.994, 0.0935, 0.7672], ["La", 0.186, 0.6987, 0.7958], ["Ti", 0.5053, 0.0906, 0.8774], ["N", 0.4062, 0.1308, 0.8413], ["O", 0.5167, 0.6885, 0.7226], ["O", 0.6593, 0.2769, 0.9602], ["O", 0.1455, 0.9339, 0.7801], ["O", 0.1831, 0.3908, 0.9614], ["O", 0.729, 0.0568, 0.7398]]}, "structure_after_r2scan": {"lattice_angstrom": [[9.567, 5.524, 0.0], [-9.567, 5.524, 0.0], [0.0, 0.0, 46.948]], "sites_fractional": [["Ga", 0.9982, 0.4992, 0.5968], ["Ga", 0.1729, 0.8392, 0.5975], ["Ga", 0.9956, 0.9931, 0.6001], ["Ga", 0.1724, 0.3355, 0.5888], ["Ga", 0.3317, 0.667, 0.5977], ["Ga", 0.3363, 0.1706, 0.6008], ["Ga", 0.5089, 0.5082, 0.5987], ["Ga", 0.6692, 0.8407, 0.5967], ["Ga", 0.5035, 0.0031, 0.5989], ["Ga", 0.6634, 0.3317, 0.5952], ["Ga", 0.8394, 0.666, 0.5978], ["Ga", 0.8414, 0.1659, 0.5957], ["N", 0.1646, 0.6663, 0.5838], ["N", 0.3405, 0.0087, 0.5844], ["N", 0.1651, 0.1628, 0.5855], ["N", 0.3397, 0.5032, 0.5833], ["N", 0.4973, 0.8344, 0.5837], ["N", 0.4978, 0.3363, 0.584], ["N", 0.6748, 0.6739, 0.5844], ["N", 0.8391, 1.0, 0.5825], ["N", 0.6726, 0.1679, 0.5838], ["N", 0.8325, 0.498, 0.583], ["N", 0.0038, 0.8344, 0.5839], ["N", 0.0047, 0.3363, 0.5827], ["Ga", 0.1664, 0.6672, 0.5426], ["Ga", 0.335, 0.0015, 0.543], ["Ga", 0.1662, 0.1626, 0.5424], ["Ga", 0.3369, 0.5032, 0.5415], ["Ga", 0.4996, 0.8342, 0.5426], ["Ga", 0.4987, 0.3335, 0.5427], ["Ga", 0.6685, 0.6681, 0.5428], ["Ga", 0.8343, 0.9992, 0.5419], ["Ga", 0.6666, 0.166, 0.5424], ["Ga", 0.8332, 0.5004, 0.542], ["Ga", 0.0003, 0.8332, 0.5428], ["Ga", 0.9986, 0.3339, 0.541], ["N", 0.0, 0.5, 0.5287], ["N", 0.1667, 0.8333, 0.5287], ["N", 0.0, 0.0, 0.5287], ["N", 0.1667, 0.3333, 0.5287], ["N", 0.3333, 0.6667, 0.5287], ["N", 0.3333, 0.1667, 0.5287], ["N", 0.5, 0.5, 0.5287], ["N", 0.6667, 0.8333, 0.5287], ["N", 0.5, 0.0, 0.5287], ["N", 0.6667, 0.3333, 0.5287], ["N", 0.8333, 0.6667, 0.5287], ["N", 0.8333, 0.1667, 0.5287], ["Ga", 0.0, 0.5, 0.487], ["Ga", 0.1667, 0.8333, 0.487], ["Ga", 0.0, 0.0, 0.487], ["Ga", 0.1667, 0.3333, 0.487], ["Ga", 0.3333, 0.6667, 0.487], ["Ga", 0.3333, 0.1667, 0.487], ["Ga", 0.5, 0.5, 0.487], ["Ga", 0.6667, 0.8333, 0.487], ["Ga", 0.5, 0.0, 0.487], ["Ga", 0.6667, 0.3333, 0.487], ["Ga", 0.8333, 0.6667, 0.487], ["Ga", 0.8333, 0.1667, 0.487], ["N", 0.1667, 0.6667, 0.4734], ["N", 0.3333, 1.0, 0.4734], ["N", 0.1667, 0.1667, 0.4734], ["N", 0.3333, 0.5, 0.4734], ["N", 0.5, 0.8333, 0.4734], ["N", 0.5, 0.3333, 0.4734], ["N", 0.6667, 0.6667, 0.4734], ["N", 0.8333, 1.0, 0.4734], ["N", 0.6667, 0.1667, 0.4734], ["N", 0.8333, 0.5, 0.4734], ["N", 0.0, 0.8333, 0.4734], ["N", 1.0, 0.3333, 0.4734], ["Ga", 0.1667, 0.6667, 0.4317], ["Ga", 0.3333, 1.0, 0.4317], ["Ga", 0.1667, 0.1667, 0.4317], ["Ga", 0.3333, 0.5, 0.4317], ["Ga", 0.5, 0.8333, 0.4317], ["Ga", 0.5, 0.3333, 0.4317], ["Ga", 0.6667, 0.6667, 0.4317], ["Ga", 0.8333, 1.0, 0.4317], ["Ga", 0.6667, 0.1667, 0.4317], ["Ga", 0.8333, 0.5, 0.4317], ["Ga", 0.0, 0.8333, 0.4317], ["Ga", 1.0, 0.3333, 0.4317], ["N", 0.0, 0.5, 0.418], ["N", 0.1667, 0.8333, 0.418], ["N", 0.0, 0.0, 0.418], ["N", 0.1667, 0.3333, 0.418], ["N", 0.3333, 0.6667, 0.418], ["N", 0.3333, 0.1667, 0.418], ["N", 0.5, 0.5, 0.418], ["N", 0.6667, 0.8333, 0.418], ["N", 0.5, 0.0, 0.418], ["N", 0.6667, 0.3333, 0.418], ["N", 0.8333, 0.6667, 0.418], ["N", 0.8333, 0.1667, 0.418], ["Ga", 0.0, 0.5, 0.3763], ["Ga", 0.1667, 0.8333, 0.3763], ["Ga", 0.0, 0.0, 0.3763], ["Ga", 0.1667, 0.3333, 0.3763], ["Ga", 0.3333, 0.6667, 0.3763], ["Ga", 0.3333, 0.1667, 0.3763], ["Ga", 0.5, 0.5, 0.3763], ["Ga", 0.6667, 0.8333, 0.3763], ["Ga", 0.5, 0.0, 0.3763], ["Ga", 0.6667, 0.3333, 0.3763], ["Ga", 0.8333, 0.6667, 0.3763], ["Ga", 0.8333, 0.1667, 0.3763], ["N", 0.1667, 0.6667, 0.3627], ["N", 0.3333, 1.0, 0.3627], ["N", 0.1667, 0.1667, 0.3627], ["N", 0.3333, 0.5, 0.3627], ["N", 0.5, 0.8333, 0.3627], ["N", 0.5, 0.3333, 0.3627], ["N", 0.6667, 0.6667, 0.3627], ["N", 0.8333, 1.0, 0.3627], ["N", 0.6667, 0.1667, 0.3627], ["N", 0.8333, 0.5, 0.3627], ["N", 0.0, 0.8333, 0.3627], ["N", 1.0, 0.3333, 0.3627], ["H", 0.3333, 1.0, 0.341], ["H", 0.1667, 0.1667, 0.341], ["H", 0.3333, 0.5, 0.341], ["H", 0.5, 0.8333, 0.341], ["H", 0.6667, 0.6667, 0.341], ["H", 0.6667, 0.1667, 0.341], ["H", 0.8333, 0.5, 0.341], ["H", 0.0, 0.8333, 0.341], ["H", 1.0, 0.3333, 0.341], ["Ga", 0.0013, 0.5031, 0.0036], ["Ga", 0.1617, 0.8355, 0.9993], ["Ga", 0.0036, 0.0023, 0.0015], ["Ga", 0.1685, 0.338, 0.9988], ["Ga", 0.3359, 0.6714, 0.998], ["Ga", 0.3338, 0.1686, 0.9983], ["Ga", 0.5003, 0.5007, 0.9985], ["Ga", 0.6714, 0.8358, 0.9987], ["Ga", 0.4992, 0.0015, 0.0084], ["Ga", 0.6694, 0.3353, 0.0006], ["Ga", 0.832, 0.6704, 0.0], ["Ga", 0.8377, 0.164, 0.0019], ["N", 0.1709, 0.6726, 0.0133], ["N", 0.3305, 0.9995, 0.0139], ["N", 0.1706, 0.1722, 0.0135], ["N", 0.3352, 0.5056, 0.0128], ["N", 0.5016, 0.8345, 0.0138], ["N", 0.5026, 0.3345, 0.0134], ["N", 0.6644, 0.6676, 0.0134], ["N", 0.8354, 0.9991, 0.0147], ["N", 0.6696, 0.1678, 0.0144], ["N", 0.8325, 0.5037, 0.0143], ["N", 0.9989, 0.834, 0.015], ["N", 0.0014, 0.3345, 0.0149], ["Ga", 0.1685, 0.6685, 0.0549], ["Ga", 0.3303, 0.0, 0.0558], ["Ga", 0.1674, 0.1682, 0.0547], ["Ga", 0.3336, 0.5006, 0.0543], ["Ga", 0.5001, 0.8307, 0.0557], ["Ga", 0.4999, 0.3339, 0.0546], ["Ga", 0.6661, 0.6663, 0.0546], ["Ga", 0.8335, 0.9991, 0.0555], ["Ga", 0.669, 0.1689, 0.0563], ["Ga", 0.8327, 0.5012, 0.0555], ["Ga", 0.9994, 0.833, 0.0556], ["Ga", 0.0014, 0.3333, 0.0557], ["N", 0.0, 0.5, 0.069], ["N", 0.1667, 0.8333, 0.069], ["N", 0.0, 0.0, 0.069], ["N", 0.1667, 0.3333, 0.069], ["N", 0.3333, 0.6667, 0.069], ["N", 0.3333, 0.1667, 0.069], ["N", 0.5, 0.5, 0.069], ["N", 0.6667, 0.8333, 0.069], ["N", 0.5, 0.0, 0.069], ["N", 0.6667, 0.3333, 0.069], ["N", 0.8333, 0.6667, 0.069], ["N", 0.8333, 0.1667, 0.069], ["Ga", 0.0, 0.5, 0.1106], ["Ga", 0.1667, 0.8333, 0.1106], ["Ga", 0.0, 0.0, 0.1106], ["Ga", 0.1667, 0.3333, 0.1106], ["Ga", 0.3333, 0.6667, 0.1106], ["Ga", 0.3333, 0.1667, 0.1106], ["Ga", 0.5, 0.5, 0.1106], ["Ga", 0.6667, 0.8333, 0.1106], ["Ga", 0.5, 0.0, 0.1106], ["Ga", 0.6667, 0.3333, 0.1106], ["Ga", 0.8333, 0.6667, 0.1106], ["Ga", 0.8333, 0.1667, 0.1106], ["N", 0.1667, 0.6667, 0.1243], ["N", 0.3333, 1.0, 0.1243], ["N", 0.1667, 0.1667, 0.1243], ["N", 0.3333, 0.5, 0.1243], ["N", 0.5, 0.8333, 0.1243], ["N", 0.5, 0.3333, 0.1243], ["N", 0.6667, 0.6667, 0.1243], ["N", 0.8333, 1.0, 0.1243], ["N", 0.6667, 0.1667, 0.1243], ["N", 0.8333, 0.5, 0.1243], ["N", 0.0, 0.8333, 0.1243], ["N", 1.0, 0.3333, 0.1243], ["Ga", 0.1667, 0.6667, 0.166], ["Ga", 0.3333, 1.0, 0.166], ["Ga", 0.1667, 0.1667, 0.166], ["Ga", 0.3333, 0.5, 0.166], ["Ga", 0.5, 0.8333, 0.166], ["Ga", 0.5, 0.3333, 0.166], ["Ga", 0.6667, 0.6667, 0.166], ["Ga", 0.8333, 1.0, 0.166], ["Ga", 0.6667, 0.1667, 0.166], ["Ga", 0.8333, 0.5, 0.166], ["Ga", 0.0, 0.8333, 0.166], ["Ga", 1.0, 0.3333, 0.166], ["N", 0.0, 0.5, 0.1796], ["N", 0.1667, 0.8333, 0.1796], ["N", 0.0, 0.0, 0.1796], ["N", 0.1667, 0.3333, 0.1796], ["N", 0.3333, 0.6667, 0.1796], ["N", 0.3333, 0.1667, 0.1796], ["N", 0.5, 0.5, 0.1796], ["N", 0.6667, 0.8333, 0.1796], ["N", 0.5, 0.0, 0.1796], ["N", 0.6667, 0.3333, 0.1796], ["N", 0.8333, 0.6667, 0.1796], ["N", 0.8333, 0.1667, 0.1796], ["Ga", 0.0, 0.5, 0.2213], ["Ga", 0.1667, 0.8333, 0.2213], ["Ga", 0.0, 0.0, 0.2213], ["Ga", 0.1667, 0.3333, 0.2213], ["Ga", 0.3333, 0.6667, 0.2213], ["Ga", 0.3333, 0.1667, 0.2213], ["Ga", 0.5, 0.5, 0.2213], ["Ga", 0.6667, 0.8333, 0.2213], ["Ga", 0.5, 0.0, 0.2213], ["Ga", 0.6667, 0.3333, 0.2213], ["Ga", 0.8333, 0.6667, 0.2213], ["Ga", 0.8333, 0.1667, 0.2213], ["N", 0.1667, 0.6667, 0.2349], ["N", 0.3333, 1.0, 0.2349], ["N", 0.1667, 0.1667, 0.2349], ["N", 0.3333, 0.5, 0.2349], ["N", 0.5, 0.8333, 0.2349], ["N", 0.5, 0.3333, 0.2349], ["N", 0.6667, 0.6667, 0.2349], ["N", 0.8333, 1.0, 0.2349], ["N", 0.6667, 0.1667, 0.2349], ["N", 0.8333, 0.5, 0.2349], ["N", 0.0, 0.8333, 0.2349], ["N", 1.0, 0.3333, 0.2349], ["H", 0.3333, 1.0, 0.2566], ["H", 0.1667, 0.1667, 0.2566], ["H", 0.3333, 0.5, 0.2566], ["H", 0.5, 0.8333, 0.2566], ["H", 0.6667, 0.6667, 0.2566], ["H", 0.6667, 0.1667, 0.2566], ["H", 0.8333, 0.5, 0.2566], ["H", 0.0, 0.8333, 0.2566], ["H", 1.0, 0.3333, 0.2566], ["O", 0.9947, 0.4973, 0.9649], ["Ti", 0.9224, 0.8009, 0.6608], ["O", 0.1925, 0.7985, 0.83], ["O", 0.534, 0.7393, 0.892], ["O", 0.7909, 0.2569, 0.6717], ["O", 0.9676, 0.4119, 0.7682], ["O", 0.1295, 0.8309, 0.9609], ["La", 0.5223, 0.225, 0.743], ["La", 0.9792, 0.8087, 0.8708], ["O", 0.6469, 0.341, 0.6342], ["La", 0.2107, 0.187, 0.7546], ["Ti", 0.7987, 0.4145, 0.6559], ["La", 0.7534, 0.9838, 0.8621], ["O", 0.6354, 0.064, 0.8941], ["O", 0.9852, 0.6674, 0.7796], ["N", 0.5457, 0.4056, 0.8357], ["O", 0.4476, 0.1754, 0.8923], ["O", 0.0531, 0.805, 0.686], ["O", 0.5214, 0.1129, 0.7032], ["O", 0.7412, 0.4785, 0.6845], ["O", 0.7444, 0.7453, 0.8549], ["La", 0.6967, 0.6016, 0.7244], ["O", 0.8822, 0.813, 0.7443], ["La", 0.9659, 0.4199, 0.8674], ["O", 0.0105, 0.998, 0.9629], ["O", 0.7518, 0.9791, 0.8093], ["O", 0.0322, 0.2015, 0.7079], ["Ti", 0.2259, 0.9733, 0.8183], ["La", 0.2849, 0.526, 0.7249], ["O", 0.2605, 0.4212, 0.7696], ["La", 0.1484, 0.6622, 0.6636], ["N", 0.5323, 0.9462, 0.8432], ["Ti", 0.6997, 0.0613, 0.6536], ["O", 0.347, 0.6993, 0.9584], ["N", 0.0911, 0.9965, 0.8351], ["O", 0.2586, 0.7216, 0.7438], ["O", 0.2339, 0.2819, 0.9054], ["La", 0.5434, 0.8914, 0.9307], ["Ti", 0.526, 0.2359, 0.8125], ["La", 0.8551, 0.9838, 0.7204], ["La", 0.3428, 0.4982, 0.9278], ["O", 0.1992, 0.8547, 0.6354], ["O", 0.6644, 0.8881, 0.6337], ["O", 0.3559, 0.8813, 0.8933], ["O", 0.4487, 0.7554, 0.7959], ["O", 0.9835, 0.9583, 0.639], ["O", 0.2552, 0.0506, 0.7214], ["Ti", 0.7317, 0.5148, 0.8284], ["Ti", 0.8476, 0.4803, 0.7769], ["O", 0.3129, 0.4487, 0.6793], ["O", 0.939, 0.9288, 0.9087], ["La", 0.3321, 0.2574, 0.8649], ["O", 0.716, 0.6144, 0.796], ["O", 0.5294, 0.5439, 0.6367], ["O", 0.9139, 0.2037, 0.8491], ["La", 0.1407, 0.6595, 0.9318], ["Ti", 0.8613, 0.331, 0.9484], ["La", 0.0768, 0.3061, 0.6655], ["La", 0.3304, 0.7095, 0.857], ["O", 0.9752, 0.465, 0.6359], ["O", 0.3328, 0.1883, 0.6398], ["O", 0.3597, 0.8091, 0.6866], ["O", 0.6656, 0.8615, 0.9612], ["Ti", 0.5678, 0.9439, 0.8054], ["O", 0.3522, 0.1568, 0.9609], ["O", 0.0699, 0.4703, 0.6965], ["La", 0.4762, 0.3753, 0.6693], ["O", 0.9991, 0.7266, 0.9129], ["N", 0.9203, 0.3378, 0.9136], ["O", 0.4108, 0.2565, 0.7859], ["N", 0.7486, 0.4288, 0.7439], ["O", 0.6756, 0.9687, 0.686], ["La", 0.0249, 0.1609, 0.9295], ["O", 0.5335, 0.0376, 0.6379], ["O", 0.8695, 0.6499, 0.6366], ["N", 0.7406, 0.3666, 0.8089], ["La", 0.5146, 0.7204, 0.666], ["O", 0.5301, 0.0743, 0.7865], ["Ti", 0.9711, 0.8332, 0.9419], ["O", 0.518, 0.4777, 0.8958], ["La", 0.4664, 0.5248, 0.799], ["O", 0.3125, 0.6416, 0.6356], ["O", 0.1205, 0.476, 0.8255], ["O", 0.8506, 0.1705, 0.9628], ["La", 0.9618, 0.2451, 0.8015], ["O", 0.4712, 0.3921, 0.7235], ["La", 0.8578, 0.3084, 0.7215], ["Ti", 0.5717, 0.6194, 0.8712], ["O", 0.8325, 0.6967, 0.9614], ["O", 0.7776, 0.7712, 0.6835], ["La", 0.3321, 0.0115, 0.6726], ["O", 0.4257, 0.5614, 0.846], ["O", 0.4897, 0.4842, 0.96], ["O", 0.1963, 0.5651, 0.892], ["O", 0.874, 0.1553, 0.6337], ["La", 0.5007, 0.9051, 0.7284], ["La", 0.1075, 0.8208, 0.7375], ["La", 0.5136, 0.3102, 0.9335], ["O", 0.8706, 0.5706, 0.8557], ["La", 0.9081, 0.8701, 0.7944], ["O", 0.9902, 0.0905, 0.7704], ["La", 0.1831, 0.6419, 0.7916], ["Ti", 0.4775, 0.0399, 0.8748], ["N", 0.4008, 0.1057, 0.8379], ["O", 0.5281, 0.7051, 0.7207], ["O", 0.6912, 0.3212, 0.9614], ["O", 0.1636, 0.9616, 0.7795], ["O", 0.1683, 0.3493, 0.9601], ["O", 0.7357, 0.08, 0.7406]]}, "definitions": "The barrier for holes is the channel's valence edge less the insulator's, and that for electrons is the insulator's conduction edge less the channel's. By our own rule, the glass's valence edge passes over one filled level for every 20 anions, which in oxides usually puts it 0.2 to 0.7 eV under the highest, and with nitrogen can put it further. Its conduction edge passes over up to as many empty levels that are spread over fewer than ten atoms.", "run_times": ["r²SCAN and HSE06 on the channel's crystal (4 atoms): 11 s on 16 vCPUs (Intel Xeon).", "melt, quench and vibrations of the glass with PET-MAD, 6 runs (95 atoms): 1,873 to 1,937 s each on 4 vCPUs (AMD EPYC).", "r²SCAN relaxation of the glass in the DFT code, 6 runs (95 atoms): 375 to 842 s each on 16 vCPUs (Intel Xeon).", "levels of the glass in the DFT code, once with HSE06 and twice with dielectric-dependent PBE0, 6 runs (95 atoms): 301 to 638 s each on 16 vCPUs (AMD EPYC, Intel Xeon).", "melt and quench of the insulator on the channel with PET-MAD, 10 runs (277 atoms): 719 to 3,154 s each on 16 vCPUs (AMD EPYC, Intel Xeon).", "r²SCAN relaxation of the stack in the DFT code, 10 runs (367 atoms): 475 to 1,443 s each on 16 vCPUs (AMD EPYC, Intel Xeon)."]}